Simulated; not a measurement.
{"formula": "BiVO4", "space_group": "I4_1/a", "property": "the gap and the moments in a hybrid functional", "method": {"name": "a hybrid functional, starting from the crystal as relaxed in r²SCAN", "program": "dft", "settings": {"hybrid": "r2SCAN0"}, "run_in": "r²SCAN0", "as_run": ["The DFT code calculated the crystal as relaxed in r²SCAN, with no atom moved, in r²SCAN0, which has 25% exact exchange at every range, with the rest of exchange and correlation from r²SCAN."], "in_general": "Bands and any moments are made self-consistent in the hybrid from the ground state's magnetic order, with atoms held and without spin–orbit coupling. The less a crystal screens, the more exact exchange it needs. In our tests against 125 nonmagnetic solids' measured gaps, HSE06 was mostly nearer where PBE0 gave under 5 eV, which averaged 0.5 too wide. PBE0 was nearer above. Beyond 6.5 eV both fell short. The DFT code gives the levels and the moments, and our own scripts find the band edges among them.", "caveats": ["Spin–orbit coupling, which is left out, may narrow this gap. In our tests on 266 insulators with bismuth, pooled over methods from PBE and r²SCAN to hybrids and G₀W₀, it took 0.45 eV off the gap in the median, and up to 1.7."]}, "notes": ["The DFT code calculated the crystal as relaxed in r²SCAN, with no atom moved, in r²SCAN0, which has 25% exact exchange at every range, with the rest of exchange and correlation from r²SCAN."], "values": {"band_gap_by_r²SCAN0_in_eV": 4.23}, "structure": {"origin_choice": 2, "cell": {"a": 5.121, "c": 11.624}, "sites": [["Bi", "4a", 0, 0.25, 0.125], ["V", "4b", 0, 0.25, 0.625], ["O", "16f", 0.1391, -0.001, 0.2963]], "relaxed_in": "r²SCAN", "starting_structure": "a calculated one from the Materials Project"}, "notes_on_the_results": {"notes": ["Band gap (r²SCAN0): 4.23 eV, indirect, from a point near k = (0.32, 0.35, 0) to a point near k = (0.09, 0.5, 0). The least direct gap is 4.31 eV, at a point near k = (0.11, 0.46, 0). Spin–orbit coupling, which is left out, may narrow this gap. In our tests on 266 insulators with bismuth, pooled over methods from PBE and r²SCAN to hybrids and G₀W₀, it took 0.45 eV off the gap in the median, and up to 1.7. r²SCAN's own gap is 2.42 eV, and its least direct gap is 2.49 eV. Here k is in the reciprocal axes of the conventional cell."]}, "run_times": {"this_calculation": ["r²SCAN0 single point with band energies (12 atoms, 75 k-points, bands at 7 k-points): 28 s on 16 vCPUs (AMD EPYC)."]}}